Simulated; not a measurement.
{"formula": "La2Pt2O5", "space_group": "P4_2/m", "property": "refractive index and optical absorption", "method": {"name": "r²SCAN by independent particles, moved to HSE06's gap, without excitons, local fields, phonons or spin–orbit coupling", "program": "dft", "known_error": "In our tests on 54 crystals with direct gaps over 1.2 eV, it missed the refractive index measured below the gap by 3% on average, while Abbe numbers were about a quarter too high, and absorption near the edge was often only half the measured."}, "notes": ["If p, d or f levels of Pt form a band edge, spin–orbit coupling mixes them, which can brighten a weak or forbidden transition, though not one that parity forbids, and can shrink the spread between polarisations. r²SCAN misplaces the f levels of La, so the transitions from or to them are unreliable.", "If this gap lies between the filled and the empty d levels of Pt, excitations within that shell can absorb light far below it.", "The onsets share the error of HSE06's gap. We have no test on such crystals, and in our tests on nine compounds of Pd, Pt or Ir without moments, none an oxide, fluoride or chloride, HSE06 missed the measured gap by 0.3 eV on average, either way.", "Coordinates of k are in the reciprocal axes of the conventional cell.", "The remaining notes are on the crystal's structure and ground state.", "In our tests on compounds of Rh, Ir, Pd, Pt or Au with oxygen or a halogen, the gap in r²SCAN was typically 30 to 50% narrower than HSE06's, which may itself be too wide."], "caution": "Some of these results are doubtful; see the notes after them.", "structure": {"cell": {"a": 6.752, "c": 5.601}, "sites": [["La", "4j", 0.1065, 0.2615, 0], ["Pt", "4j", 0.4024, 0.6918, 0], ["O", "2e", 0, 0, 0.25], ["O", "8k", 0.2004, 0.5929, 0.2429]], "relaxed_in": "r²SCAN", "starting_structure": "a guess, made by putting other elements into another crystal's structure, and relaxing or resizing it with learned potentials"}, "values": {"refractive_index_at_long_wavelengths": 2.49, "electronic_permittivity": 6.18, "refractive_index_at_589_nm": 2.62, "refractive_index_at_589_nm_by_polarisation": {"across c": 2.57, "along c": 2.71}, "birefringence_at_long_wavelengths": 0.114, "birefringence_at_589_nm": 0.145, "abbe_number": 14, "onset_of_direct_absorption_at_1_per_μm_eV": 3.47, "onset_above_band_gap_eV": 0.22, "onset_of_direct_absorption_at_10_per_μm_eV": 3.6, "direct_absorption_at_589_nm_per_μm": 0, "efficiency_of_an_ideal_solar_cell_0.5_μm_thick_by_direct_absorption_percent": 1.5}, "ground_state": {"method": "r²SCAN", "program": "dft", "energy_above_hull_meV_per_atom": 0, "magnetic_order": "none"}, "notes_on_the_results": {"notes": ["Every transition is moved up by 1.05 eV, which makes the least direct gap 3.28 eV, as in HSE06. The band gap in HSE06 is 3.25 eV, and without phonons nothing is absorbed between the two.", "The transition across r²SCAN's least direct gap, at a point near k = (0.11, 0.11, 0), is forbidden or nearly so: its Kane energy 2|p|²/m is under 0.01 eV. The first transition at that point whose mean Kane energy is 1 eV or more lies 1.41 eV higher.", "Some polarisation reaches 1 per μm at 3.42 eV, and at 3.52 eV all of them do, a spread of 0.11 eV. By axis, it is first reached at 3.52 eV across c and 3.42 eV along c.", "Up to 10 eV, the mean ε₂, smoothed, has peaks of 7.1 at 4.3 eV, 5.6 at 5.4 eV, 6.3 at 7.0 eV and 6.6 at 7.8 eV.", "Spin–orbit coupling, which is left out, narrows the least direct gap by 0.26 eV, and may move the onsets by as much."]}, "run_times": {"this_property": ["HSE06 single point with band energies (18 atoms, 36 k-points, bands at 6 k-points): 23 s on 16 vCPUs (AMD EPYC).", "r²SCAN single point with independent-particle optics, 2 runs (18 atoms, 72 k-points): 20 s (1 k-point for the optics, 95 empty bands) and 13 min (123 empty bands) on 4 vCPUs (AMD EPYC).", "Together these used 61 vCPU-minutes."]}}